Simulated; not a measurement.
{"formula": "La2Ge3", "space_group": "Immm", "property": "optical response and colour of a metal", "method": {"name": "r²SCAN", "program": "dft", "known_error": "In our tests on 21 metals, its reflectance near 633 nm missed the measured one by 4 percentage points in the median, but by 19 to 28 in copper, TiN and AuAl₂, and in an earlier test by 38 in VN."}, "notes": ["The spectrum is that of independent particles, without local fields or spin–orbit coupling. The free electrons' damping isn't calculated, but taken as 0.1 eV. The transitions between bands are smeared by 0.1 eV, and their lifetimes, which would smooth peaks and dips, are left out.", "A reflectance is a flat surface's at normal incidence, and the colour is that of its mirror reflection in daylight. They and ε are means over polarisations. The film is free-standing and has that mean ε, and the sunlight is AM1.5G. The sphere is far smaller than the wavelength, and a value for a range is a mean over photon energy.", "r²SCAN misplaces the f levels of La, so the transitions from or to them are unreliable.", "The lowest plasmon is taken as the first energy at which ε₁ rises through zero with an ε₂ under 2, or under 5 if that zero is sharp. The strongest peak of energy loss can lie far higher. Over 8 eV ε₁ often grazes zero, so the plasmon can be many eV wide, and another zero could have counted. Its energy hasn't been tested against measurement."], "values": {"unscreened_plasma_energy_of_free_electrons_eV": 2.8, "least_unscreened_plasma_energy_over_polarisations_eV": 2.29, "polarisation_of_plasmon_and_onset": "along b", "lowest_plasmon_eV": 13.57, "interband_onset_eV": null, "reflectance_percent": {"450 nm": 53, "550 nm": 54, "633 nm": 56, "650 nm": 57}, "permittivity_at_633_nm": {"ε1": -0.94, "ε2": 22}, "interband_ε2": {"0.5 eV": 45, "0.75 eV": 36, "1 eV": 28, "1.25 eV": 31, "1.5 eV": 30, "2 eV": 21, "3 eV": 14, "5 eV": 8.8}, "plasmonic_quality_−ε1/ε2_at_633_nm": 0.04, "colour_CIELAB": {"L*": 78, "a*": 1, "b*": 1, "C*": 1}, "sunlight_absorbed_by_an_opaque_piece_percent": 44, "daylight_through_a_10_nm_film_percent": 22, "width_of_hyperbolic_range_eV": 0.0, "absorption_of_a_small_sphere_in_water_um2_per_um3": {"400 to 700 nm": 13, "700 to 1350 nm": 3.6}, "mean_interband_ε2_from_800_to_2500_nm": 33}, "structure": {"cell": {"a": 4.328, "b": 6.459, "c": 9.001}, "sites": [["La", "4i", 0, 0, 0.2753], ["Ge", "2b", 0, 0.5, 0.5], ["Ge", "4g", 0, 0.3014, 0]], "relaxed_in": "r²SCAN", "starting_structure": "a calculated one from the Alexandria database"}, "ground_state": {"method": "r²SCAN", "program": "dft", "energy_above_hull_meV_per_atom": 65, "magnetic_order": "none"}, "notes_on_the_results": {"notes": ["The free electrons' plasma energy is 2.80 eV (2.3 along a, 3.5 along b and 2.5 along c). The plasmon is given for light polarised along b, where the crystal conducts best. That polarisation's ε₁ first rises through zero at 1.00 eV, but with an ε₂ of 52 that is too damped to count as a plasmon. The lowest zero that is sharp, or has little loss, is the plasmon at 13.57 eV.", "For light polarised along b, the ε₂ of the transitions between bands is already over 1 at 0.3 eV, the lowest energy that is looked at, so no onset is given. A clear window, in which it stays under 1 just above the plasmon, is looked for only where the plasmon lies under 5 eV.", "At 633 nm, by axis, ε is 1.5 + 28i along a, −11 + 24i along b and 7.0 + 15i along c. Depending on the polarisation, it reflects 58% along a, 67% along b and 43% along c, a contrast of 23 points by the unrounded values.", "The absorption of a small sphere of it in water has no strong, clear peak between 0.5 and 5 eV, but rises to 63 μm² per μm³ by 5 eV. The sphere's plasmon needs ε₁ near −3.5 and a small ε₂.", "From 1.18 eV to 4.16 eV, ε₁ is negative for one polarisation and positive for another, and that is the widest of several such stretches. But to count as hyperbolic it has to be larger in size than ε₂ in both, and no such range is 0.05 eV wide. Within that stretch it comes nearest at 1.96 eV, where ε is 1.4 + 28i along a, −11 + 24i along b and 7.0 + 15i along c.", "The remaining notes are on the crystal's structure and ground state.", "Another structure of this formula, one built by analogy with a form of La₂Sn₃, in space group P-1, lies 51 meV per atom below the crystal."]}, "run_times": {"this_property": ["r²SCAN single point with independent-particle optics (5 atoms, 540 k-points, 270-point k-mesh for the optics, 93 bands, k·p interpolation between the k-points): 3.4 min on 4 vCPUs (Intel Xeon)."]}}